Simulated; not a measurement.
{"series": "Mo_W in monolayer WS₂", "what_changes": "the biaxial strain", "about": "These values are gathered from the members' own records, and the series may have further members that aren't given here. A pair of members is compared in the methods that have both. The methods disagree on it if two put it in opposite orders, each by more than any stated margin, and it's otherwise too close to tell if one is within that margin. Signs are counted likewise. A percentage is null where the mean size is within the margin. Agreement between methods doesn't show that they're right.", "quantities": [{"quantity": "the neutral defect's formation energy, with every element from its own phase, in eV", "methods_and_checks": ["Plane-wave DFT, of single defects or pairs in free-standing monolayers, in cells of 72 to 252 sites at Γ, with no spin–orbit coupling. Each charge's lowest shape and spin was searched for, and charged cells are corrected to a lone defect. HSE06, r²SCAN+rVV10 and rev-vdW-DF2 are relaxed on their own lattices. The screened hybrid, whose exact exchange follows the sheet's screening, is a single point on HSE06's structure. X_Y is X on a site of Y, v a vacancy, ad an adatom and i an interstitial. The levels missed their lab check, by about 15% of the gap against 12 that were measured on substrates, and ordered those no better than chance. HSE06's type of doping was right in 24 of 26 cases. No formation energy was checked against a measurement."], "members": [{"member": "-2%", "HSE06": -0.21, "r²SCAN+rVV10": -0.24, "rev-vdW-DF2": -0.21}, {"member": "0%", "HSE06": -0.2, "r²SCAN+rVV10": -0.25, "rev-vdW-DF2": -0.21}, {"member": "+2%", "HSE06": -0.2, "r²SCAN+rVV10": -0.26, "rev-vdW-DF2": -0.21}, {"member": "+4%", "HSE06": -0.2, "r²SCAN+rVV10": -0.28, "rev-vdW-DF2": -0.22}], "agreement": {"margin": 0.1, "all methods": {"on_each_member's_sign": {"agree": 4, "disagree": 0}, "on_each_pair's_order": {"agree": 0, "disagree": 0, "too_close_to_tell": 6}}, "r²SCAN+rVV10 against HSE06": {"on_each_member's_sign": {"agree": 4, "disagree": 0}, "on_each_pair's_order": {"agree": 0, "disagree": 0, "too_close_to_tell": 6}, "mean_difference": -0.055, "mean_absolute_difference_as_percent_of_the_mean_size": 27.2, "mean_absolute_difference_in_changes_between_members_as_percent_of_their_mean_size": null}, "rev-vdW-DF2 against HSE06": {"on_each_member's_sign": {"agree": 4, "disagree": 0}, "on_each_pair's_order": {"agree": 0, "disagree": 0, "too_close_to_tell": 6}, "mean_difference": -0.01, "mean_absolute_difference_as_percent_of_the_mean_size": 4.9, "mean_absolute_difference_in_changes_between_members_as_percent_of_their_mean_size": null}}}]}